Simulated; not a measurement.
{"formula": "K", "space_group": "Im-3m", "property": "the elastic constants, and the bulk, shear and Young's moduli", "method": {"name": "small strains, starting from the crystal as relaxed in BEEF-vdW", "program": "VASP 6.6.1", "run_in": "BEEF-vdW", "as_run": ["VASP strained the relaxed crystal, in BEEF-vdW."], "in_general": "The cell is strained slightly along each independent direction, its atoms are relaxed, and the elastic constants are read from the stresses, in the ground state's own method and magnetic order. The moduli are Hill's means for a dense polycrystal at 0 K. They say how a perfect crystal gives at first, and nothing of when it yields or breaks. Our DFT code, VASP or ABINIT gives the forces and stresses, and our own scripts fit the constants to them. Outside our DFT code they also relax the atoms, and they correct VASP's stress for its cutoff."}, "notes": ["VASP strained the relaxed crystal, in BEEF-vdW."], "caution": "Some of these results are doubtful; see the notes after them.", "structure": {"cell": {"a": 5.313}, "sites": [["K", "2a", 0, 0, 0]], "relaxed_in": "BEEF-vdW", "starting_structure": "a measured one from the Crystallography Open Database"}, "values": {"bulk_modulus_in_GPa": 3.8, "shear_modulus_in_GPa": 1.2, "Young's_modulus_in_GPa": 3.4}, "notes_on_the_results": {"notes": ["Elastic constants in GPa (atoms relaxed under strains of about 2%): C₁₁ = 4.3, C₁₂ = 3.6, C₄₄ = 2.7.", "A polycrystal, by Hill's mean: bulk modulus 3.8 GPa, shear modulus 1.2 GPa, Young's modulus 3.4 GPa, Poisson's ratio 0.35. The crystal is so anisotropic that the mean is only a rough guide, since Reuss's and Voigt's bounds put the shear modulus between 0.7 and 1.7 GPa."]}, "run_times": {"this_calculation": ["The learned potential PET-OMat, finite-difference Hessian to precondition DFT's relaxation, 2 runs (1 atom): 1 s each on 4 vCPUs (AMD EPYC).", "VASP, BEEF-vdW relaxation in a fixed cell for the elastic constants, 2 runs (1 atom, 18×18×18 k-mesh, 1 step): 4.0 to 4.2 min each on 4 vCPUs (AMD EPYC).", "Together these used 33 vCPU-minutes."]}}